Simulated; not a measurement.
{"film": "amorphous InGaZnO₄ of low density (5.53 g/cm³)", "defect": "one H in an oxygen vacancy", "method": "Plane-wave PAW DFT in VASP 6.6.1, with the potentials In_d, Ga_d_GW, Zn, O and H, at 450 eV, in a periodic amorphous cell of about 72 metal atoms, made self-consistent at the one k-point (¼, ¼, ¼). Each run begins with a rough one in PBEsol, which in a charged cell gives a BRMIX warning, as it starts from neutral atoms. Every run is a single point at a structure that r²SCAN relaxed in our DFT code, in a cell that a learned potential had quenched. A defect's structure is a minimum from a search about one site. It needn't be the lowest there, nor its charge the stable one. The cell has one defect for about 100 O, and a uniform background cancels any charge. Its O are matched to the perfect film's by the least movement, which also names any vacant site, and a distance from the defect is from the nearest of that site and its H. r²SCAN and LAK are meta-GGAs, and HSE06 is a screened hybrid. A shift is a core electron's binding energy, as XPS sees it, less its element's mean in the perfect cell. An initial-state shift has no hole, and is that of the depth of r²SCAN's 1s level, for the metals too. A shift with the hole comes from the cost in total energy of taking an electron from one atom's O 1s, In 3d, Ga 2p or Zn 2p shell and out of the cell, while the valence electrons relax, without spin, and the atoms and the other core electrons are held. That cost less the 1s level's depth is set against its mean over eight O, or two atoms of that metal, drawn at random from the perfect cell, and the difference is added to the initial-state shift. A defect's cell is aligned with the perfect one on the levels of the half of the atoms that lie furthest from the defect. The atoms described are any hydroxyl's O, the nearest metal to any H on metal and, where electrons are trapped, the nearby metal or pair of metals whose spheres gain most s electrons in r²SCAN. Beside an H, those must also match the metals that hold the electrons in our DFT code. If that leaves no O or no metal, the most changed one is added, which is that within 4 Å whose 1s level the defect moves most, up or down. In, Ga and Zn count as bonded to O within 2.65, 2.35 and 2.5 Å, and to H within 2.45, 2.2 and 2.25, and H to O within 1.3. Sites with no such form, which can be most of them, give no value. Two sites that lead to one form count once, and a quantity is over those that have it in all its methods.", "film's_making": "The film is modelled by 8 cubic, periodic and stoichiometric cells of 168 atoms, with no surface and no hydrogen of their own. A learned potential cooled each from a melt, at 10 K/ps from 1,900 to 700 K, in a swollen box that it then released, which left it less dense, with wider voids. r²SCAN relaxed the cells to zero pressure, though a cube keeps a shear stress of about 1 GPa, and aged them: it put a vacancy (neutral, and +2) or a proton at each O, or a hydride beside each metal atom, relaxed, undid that and relaxed again, and kept any form that was over 0.04 eV lower with no O–O or metal–metal bond. A wider search can still find lower ones. A sputtered or ALD film isn't made so, and its structure may differ.", "known_errors": "An initial-state shift can have the wrong sign beside a defect: in our first 450 or so defects, r²SCAN's hole added 0.4 to 1.0 eV at a hydroxyl, and took 0.3 to 1.0 eV from a metal with trapped electrons, 0.2 ± 0.1 from a hydride's metal and 0.1 ± 0.2 from an O beside a vacancy. Beside a charged defect that was alone, with no free carriers, the shifts would be roughly 0.2 eV higher for each positive charge and lower for each negative one, which can be 100% of them, and that isn't added. The few drawn atoms leave the zero of the shifts with a hole unsure by about 0.04 eV, or 8% of a shift of 0.5 eV. In five defects' cells, a cutoff of 600 eV or four k-points moved r²SCAN's shifts by at most 0.01 eV, or 2% of their mean size. Between gases, such shifts were within about 5% of those of PySCF with all electrons, though each metal had only two or three gases. No larger cell was tried, and no second code has repeated a film.", "lab_check": "Against hydroxyls' measured O 1s shifts in eight crystalline hydroxides and oxyhydroxides, r²SCAN's were 14% (0.16 eV) off on average, mostly too small, which passes our bar of 25%. LAK's and HSE06's were 12% off. In amorphous InGaZnO₄, ZnGa₂O₄ and ZnAl₂O₄, seven separations of O 1s from a metal's line, less the same in that metal's own oxide, were 92% (0.23 eV) off in r²SCAN, which misses that bar, though the sources themselves scatter by 0.1 to 0.3 eV. The shifts of metal–metal bonds in GaSe and InSe had the right sign and were 33% too small, but are too few for a test. No shift at a vacancy or a hydride was checked.", "summary_of": "XPS shifts", "density_g/cm³": 5.53, "cells": 8, "the Ga 2p shift of a metal with a share of the trapped electrons at charge −1 (with two electrons trapped on metals), with the hole, in eV": {"values": 5, "how_many_of_those_are_of_a_form_that": {"is shallow in r²SCAN, and may ionise in a larger cell": 2, "lies over another that a wider search found at its site": 2, "is of a sort that in HSE06 is almost never as stable as charge +1, except in Ga-rich films with no In": 5, "leaves a lasting rearrangement of the film": 2}, "mean": {"r²SCAN": -0.8, "LAK": -0.82, "HSE06": -0.89}, "standard_deviation": {"r²SCAN": 0.31, "LAK": 0.32, "HSE06": 0.32}, "least": {"r²SCAN": -1.2, "LAK": -1.25, "HSE06": -1.29}, "most": {"r²SCAN": -0.37, "LAK": -0.38, "HSE06": -0.46}}, "the Ga 2p shift of the nearest metal to an H on metal at charge +1, with the hole, in eV": {"values": 14, "how_many_of_those_are_of_a_form_that": {"leaves a lasting rearrangement of the film": 4}, "mean": {"r²SCAN": 0.2, "LAK": 0.21, "HSE06": 0.22}, "standard_deviation": {"r²SCAN": 0.37, "LAK": 0.38, "HSE06": 0.4}, "least": {"r²SCAN": -0.35, "LAK": -0.39, "HSE06": -0.35}, "most": {"r²SCAN": 0.86, "LAK": 0.87, "HSE06": 0.92}, "mean_by_the_atom's_neighbours,_or_for_a_hydroxyl's_H_by_its_O's": {"3 O and 1 H (11 values)": {"r²SCAN": 0.22, "LAK": 0.22, "HSE06": 0.24}, "4 O and 1 H (3 values)": {"r²SCAN": 0.15, "LAK": 0.19, "HSE06": 0.16}}}, "the Ga 2p shift of the nearest metal to an H on metal at charge −1 (with two electrons trapped on metals), with the hole, in eV": {"values": 15, "how_many_of_those_are_of_a_form_that": {"lies over another that a wider search found at its site": 5, "is of a sort that in HSE06 is almost never as stable as charge +1, except in Ga-rich films with no In": 15, "leaves a lasting rearrangement of the film": 6, "is shallow in r²SCAN, and may ionise in a larger cell": 4, "relaxes to another structure in HSE06": 1}, "mean": {"r²SCAN": -0.03, "LAK": -0.02, "HSE06": -0.05}, "standard_deviation": {"r²SCAN": 0.34, "LAK": 0.35, "HSE06": 0.37}, "least": {"r²SCAN": -0.44, "LAK": -0.47, "HSE06": -0.47}, "most": {"r²SCAN": 0.83, "LAK": 0.84, "HSE06": 0.89}}, "the In 3d shift of a metal with a share of the trapped electrons at charge −1 (with two electrons trapped on metals), with the hole, in eV": {"values": 32, "how_many_of_those_are_of_a_form_that": {"lies over another that a wider search found at its site": 12, "is of a sort that in HSE06 is almost never as stable as charge +1, except in Ga-rich films with no In": 32, "leaves a lasting rearrangement of the film": 10, "is shallow in r²SCAN, and may ionise in a larger cell": 11, "relaxes to another structure in HSE06": 3}, "mean": {"r²SCAN": -0.39, "LAK": -0.39, "HSE06": -0.44}, "standard_deviation": {"r²SCAN": 0.28, "LAK": 0.29, "HSE06": 0.31}, "least": {"r²SCAN": -1.2, "LAK": -1.24, "HSE06": -1.35}, "most": {"r²SCAN": 0.07, "LAK": 0.07, "HSE06": 0.07}, "mean_by_the_atom's_neighbours,_or_for_a_hydroxyl's_H_by_its_O's": {"3 O (12 values)": {"r²SCAN": -0.35, "LAK": -0.36, "HSE06": -0.4}, "4 O (13 values)": {"r²SCAN": -0.45, "LAK": -0.45, "HSE06": -0.5}, "4 O and 1 H (3 values)": {"r²SCAN": -0.46, "LAK": -0.51, "HSE06": -0.52}}}, "the In 3d shift of the nearest metal to an H on metal at charge +1, with the hole, in eV": {"values": 6, "how_many_of_those_are_of_a_form_that": {"leaves a lasting rearrangement of the film": 1, "lies over another that a wider search found at its site": 1, "relaxes to another structure in HSE06": 1}, "mean": {"r²SCAN": 0.25, "LAK": 0.24, "HSE06": 0.26}, "standard_deviation": {"r²SCAN": 0.24, "LAK": 0.24, "HSE06": 0.26}, "least": {"r²SCAN": -0.11, "LAK": -0.12, "HSE06": -0.11}, "most": {"r²SCAN": 0.57, "LAK": 0.56, "HSE06": 0.6}}, "the In 3d shift of the nearest metal to an H on metal at charge −1 (with two electrons trapped on metals), with the hole, in eV": {"values": 4, "how_many_of_those_are_of_a_form_that": {"is of a sort that in HSE06 is almost never as stable as charge +1, except in Ga-rich films with no In": 4, "is shallow in r²SCAN, and may ionise in a larger cell": 2, "lies over another that a wider search found at its site": 3, "relaxes to another structure in HSE06": 1}, "mean": {"r²SCAN": -0.03, "LAK": -0.02, "HSE06": -0.03}, "standard_deviation": {"r²SCAN": 0.13, "LAK": 0.15, "HSE06": 0.14}, "least": {"r²SCAN": -0.2, "LAK": -0.22, "HSE06": -0.2}, "most": {"r²SCAN": 0.1, "LAK": 0.12, "HSE06": 0.1}}, "the O 1s shift of the most changed O within 4 Å at charge +1, with the hole, in eV": {"values": 24, "how_many_of_those_are_of_a_form_that": {"leaves a lasting rearrangement of the film": 6, "lies over another that a wider search found at its site": 2, "relaxes to another structure in HSE06": 1}, "mean": {"r²SCAN": 0.16, "LAK": 0.17, "HSE06": 0.17}, "standard_deviation": {"r²SCAN": 0.51, "LAK": 0.52, "HSE06": 0.54}, "least": {"r²SCAN": -0.81, "LAK": -0.82, "HSE06": -0.88}, "most": {"r²SCAN": 1.38, "LAK": 1.42, "HSE06": 1.46}, "mean_by_the_atom's_neighbours,_or_for_a_hydroxyl's_H_by_its_O's": {"In3Zn (4 values)": {"r²SCAN": -0.05, "LAK": -0.05, "HSE06": -0.04}, "InGaZn (5 values)": {"r²SCAN": -0.03, "LAK": -0.03, "HSE06": -0.03}}}, "the O 1s shift of the most changed O within 4 Å at charge −1 (with two electrons trapped on metals), with the hole, in eV": {"values": 29, "how_many_of_those_are_of_a_form_that": {"lies over another that a wider search found at its site": 11, "is of a sort that in HSE06 is almost never as stable as charge +1, except in Ga-rich films with no In": 29, "leaves a lasting rearrangement of the film": 10, "is shallow in r²SCAN, and may ionise in a larger cell": 11, "relaxes to another structure in HSE06": 2}, "mean": {"r²SCAN": -0.3, "LAK": -0.31, "HSE06": -0.32}, "standard_deviation": {"r²SCAN": 0.55, "LAK": 0.56, "HSE06": 0.57}, "least": {"r²SCAN": -1.27, "LAK": -1.28, "HSE06": -1.3}, "most": {"r²SCAN": 0.91, "LAK": 0.92, "HSE06": 0.94}, "mean_by_the_atom's_neighbours,_or_for_a_hydroxyl's_H_by_its_O's": {"In2Ga (3 values)": {"r²SCAN": -0.38, "LAK": -0.35, "HSE06": -0.39}, "In2Zn2 (3 values)": {"r²SCAN": -0.53, "LAK": -0.57, "HSE06": -0.58}, "InGaZn (6 values)": {"r²SCAN": -0.56, "LAK": -0.57, "HSE06": -0.59}, "InGaZn2 (3 values)": {"r²SCAN": -0.14, "LAK": -0.17, "HSE06": -0.16}}}, "the Zn 2p shift of a metal with a share of the trapped electrons at charge −1 (with two electrons trapped on metals), with the hole, in eV": {"values": 12, "how_many_of_those_are_of_a_form_that": {"lies over another that a wider search found at its site": 7, "is of a sort that in HSE06 is almost never as stable as charge +1, except in Ga-rich films with no In": 12, "leaves a lasting rearrangement of the film": 5, "is shallow in r²SCAN, and may ionise in a larger cell": 6, "relaxes to another structure in HSE06": 1}, "mean": {"r²SCAN": 0.04, "LAK": -0.01, "HSE06": -0.02}, "standard_deviation": {"r²SCAN": 0.39, "LAK": 0.39, "HSE06": 0.43}, "least": {"r²SCAN": -0.65, "LAK": -0.72, "HSE06": -0.76}, "most": {"r²SCAN": 0.66, "LAK": 0.6, "HSE06": 0.64}}, "the Zn 2p shift of the nearest metal to an H on metal at charge +1, with the hole, in eV": {"values": 4, "how_many_of_those_are_of_a_form_that": {"lies over another that a wider search found at its site": 1, "leaves a lasting rearrangement of the film": 1}, "mean": {"r²SCAN": 0.62, "LAK": 0.64, "HSE06": 0.63}, "standard_deviation": {"r²SCAN": 0.18, "LAK": 0.17, "HSE06": 0.2}, "least": {"r²SCAN": 0.43, "LAK": 0.44, "HSE06": 0.41}, "most": {"r²SCAN": 0.82, "LAK": 0.81, "HSE06": 0.83}}, "the Zn 2p shift of the nearest metal to an H on metal at charge −1 (with two electrons trapped on metals), with the hole, in eV": {"values": 8, "how_many_of_those_are_of_a_form_that": {"leaves a lasting rearrangement of the film": 3, "is of a sort that in HSE06 is almost never as stable as charge +1, except in Ga-rich films with no In": 8, "is shallow in r²SCAN, and may ionise in a larger cell": 5, "lies over another that a wider search found at its site": 1}, "mean": {"r²SCAN": 0.17, "LAK": 0.14, "HSE06": 0.14}, "standard_deviation": {"r²SCAN": 0.24, "LAK": 0.26, "HSE06": 0.25}, "least": {"r²SCAN": -0.28, "LAK": -0.33, "HSE06": -0.31}, "most": {"r²SCAN": 0.45, "LAK": 0.44, "HSE06": 0.45}}, "the change from the perfect film in the mean initial-state shift of the O within 4 Å of the defect at charge +1, in eV": {"values": 24, "how_many_of_those_are_of_a_form_that": {"leaves a lasting rearrangement of the film": 6, "lies over another that a wider search found at its site": 2, "relaxes to another structure in HSE06": 1}, "mean": {"r²SCAN": 0.1}, "standard_deviation": {"r²SCAN": 0.12}, "least": {"r²SCAN": -0.17}, "most": {"r²SCAN": 0.27}}, "the change from the perfect film in the mean initial-state shift of the O within 4 Å of the defect at charge −1 (with two electrons trapped on metals), in eV": {"values": 29, "how_many_of_those_are_of_a_form_that": {"lies over another that a wider search found at its site": 11, "is of a sort that in HSE06 is almost never as stable as charge +1, except in Ga-rich films with no In": 29, "leaves a lasting rearrangement of the film": 10, "is shallow in r²SCAN, and may ionise in a larger cell": 11, "relaxes to another structure in HSE06": 2}, "mean": {"r²SCAN": -0.07}, "standard_deviation": {"r²SCAN": 0.12}, "least": {"r²SCAN": -0.29}, "most": {"r²SCAN": 0.2}}, "the change from the perfect film in the number of the cell's O with an initial-state shift of over +0.8 eV at charge +1": {"values": 24, "how_many_of_those_are_of_a_form_that": {"leaves a lasting rearrangement of the film": 6, "lies over another that a wider search found at its site": 2, "relaxes to another structure in HSE06": 1}, "mean": {"r²SCAN": 0.12}, "standard_deviation": {"r²SCAN": 1.39}, "least": {"r²SCAN": -2.0}, "most": {"r²SCAN": 5.0}}, "the change from the perfect film in the number of the cell's O with an initial-state shift of over +0.8 eV at charge −1 (with two electrons trapped on metals)": {"values": 29, "how_many_of_those_are_of_a_form_that": {"lies over another that a wider search found at its site": 11, "is of a sort that in HSE06 is almost never as stable as charge +1, except in Ga-rich films with no In": 29, "leaves a lasting rearrangement of the film": 10, "is shallow in r²SCAN, and may ionise in a larger cell": 11, "relaxes to another structure in HSE06": 2}, "mean": {"r²SCAN": -0.41}, "standard_deviation": {"r²SCAN": 1.09}, "least": {"r²SCAN": -4.0}, "most": {"r²SCAN": 2.0}}}